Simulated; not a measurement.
{"formula": "K3Pr2AcSe6", "space_group": "C2/m", "property": "band gap", "method": {"name": "HSE06, without phonons or spin–orbit coupling, but for the values that name the coupling", "program": "our DFT code", "known_error": "In our tests on six semiconductors with 4f electrons in the core, HSE06's gap was narrower than the measured one, mostly an edge of absorption, by 0.35 eV on average and by up to 0.6."}, "notes": ["HSE06's band edges were sought on its k-mesh, at points where the ground state's bands lie at or near their edges, and where its own levels pointed to a narrower gap. So a place that symmetry doesn't fix is usually taken from those bands, and is only rough.", "Real 4f levels can lie within the gap, and absorb light below it.", "Coordinates of k are in the reciprocal axes of the conventional cell.", "The remaining notes are on the crystal's structure and ground state.", "Pr is calculated as trivalent, with its 4f electrons held in the core, so their moment and levels are left out. Its PAW file is pslibrary's, regenerated with an added f projector that was set by agreement with VASP.", "The ground state's values with spin–orbit coupling are our DFT code's without it, plus the changes that VASP finds in r²SCAN, since our DFT code can't add it with our PAW files that hold 4f electrons in the core."], "caution": "The crystal's structure or ground state is in some doubt; see the notes after the results.", "values": {"band_gap_eV": 2.85, "gap_type": "indirect", "valence_top_at": "Γ", "conduction_bottom_at": "zone-boundary point k = (0, 1, 0)", "least_direct_gap_eV": 3.15, "least_direct_gap_at": "near k = (0.03, 0.92, −0.04)", "band_gap_with_spin_orbit_eV": 2.7, "least_direct_gap_with_spin_orbit_eV": 3.09}, "structure": {"cell": {"a": 7.649, "b": 13.251, "c": 7.99, "beta": 108.63}, "sites": [["K", "2a", 0, 0, 0], ["K", "4g", 0, 0.3344, 0], ["Pr", "4h", 0, 0.1668, 0.5], ["Ac", "2d", 0, 0.5, 0.5], ["Se", "4i", 0.2301, 0, 0.7181], ["Se", "8j", 0.244, 0.3287, 0.7179]], "relaxed_in": "r²SCAN+rVV10", "starting_structure": "a calculated one from the Alexandria database"}, "ground_state": {"method": "r²SCAN+rVV10", "program": "our DFT code", "energy_above_hull_meV_per_atom": 4, "band_gap_eV": 2.38, "band_gap_with_spin_orbit_eV": 2.23, "magnetic_order_without_4f_moments": "none"}, "notes_on_the_results": {"notes": ["The gap with spin–orbit coupling is HSE06's, less the 0.15 eV that the coupling takes from the gap in VASP's r²SCAN on this structure. That is only an estimate, and may be too wide, since VASP's band edges weren't searched for. The least direct gap with it is estimated in the same way. The coupling can't be added in our DFT code, since our PAW files with 4f electrons in the core are only scalar-relativistic.", "The remaining notes are on the crystal's structure and ground state.", "The ground state's band edges weren't searched for again with spin–orbit coupling, so its gap with that may be too wide."]}, "run_times": {"this_property": ["Our DFT code, HSE06 single point with band energies (12 atoms, 3×3×3 k-mesh, bands at 7 k-points): 4.4 min on 32 vCPUs (Intel Xeon)."]}}